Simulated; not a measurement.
{"what": "One He atom of 15 eV hits bare W(100), along the normal, as an ion from a plasma would", "aimed_at": "point 27 of an evenly scattered sequence", "series": "Other records change one of the energy, the projectile, the angle, the aim and the surface.", "method": "Born–Oppenheimer dynamics on r²SCAN forces from plane-wave PAW DFT in VASP, at a cutoff of 400 eV, with the PAW files W_sv_GW and He_GW, one k-point off Γ, Gaussian smearing of 0.2 eV and no dipole correction. Our script moved the atoms by velocity Verlet, with a varying time step. The slab was relaxed in r²SCAN, to forces of 0.04 eV/Å, and starts at rest, with no thermal or zero-point motion. The He arrives as a neutral atom with 15 eV far from the surface, and stands for an ion that has been neutralised on its way in. The atoms at the slab's back are on weak springs, with friction and a mass of at least 16 daltons, so that they take up the shock as a deep solid would. Atoms over 3.6 Å to the side of the first contact have a weaker friction, which takes up what would have spread sideways, unless the projectile has touched them or they're off their sites. Spin-polarised states are tried as atoms come loose, but only for H and for those with two or more unpaired electrons when free, and not always for fast ones, which can be taken out from 1 Å beyond a bond's length. If a trial's state is lower, and the atom or group that gains the moment is loose, that gets the difference back as motion, having been pulled back by too high a state. Otherwise the difference is lost. Whatever comes clear of the slab is taken out of the cell, and its energy is corrected for the rest of its way by calculating it and the slab apart. The run ends 60 fs after the last atom had 1 eV or was on its way out, or at a limit of time or steps. It goes on for up to 510 fs after the hardest collision while a halogen, or a projectile heavier than He, is driven in and most of the energy is potential, since it may then rebound. If a bond has changed, an atom other than H is over 2 Å from its place, or the slab has gained or lost an atom, it's then relaxed with its back held, which is a sudden quench.", "surface": "The slab was cut from the bulk crystal, with 7 atomic layers. The lowest 2 are held at the bulk's places. The cell is narrower than the usual one, in which the electrons converged too slowly. That should matter little, since He of this energy hardly moves W. For this impact it was thickened by 1.6 Å of its crystal. The cell is W₆₄, over 80 Å², and 11.1 Å thick. Here only 8 atoms count as its back, and the rest are free. In r²SCAN its top layer relaxed into the c(2×2) zigzag, with its atoms 0.28 Å to either side of their ideal places.", "known_errors": "This is one trajectory, and no yield or mean. The first collision changes smoothly with the aim and the energy, but what leaves and what damage stays can change wholly with a shift of a few tenths of an Å, as a real surface's vibrations would bring. The surface is undamaged, where one under a plasma is soon disordered. The electrons stay in their ground state, so an ion's neutralisation energy and any heating of the electrons are left out. The usual cells' sizes and frictions were tested with the learned potential NEP89 and a ZBL repulsion, on 780 impacts of Ar at 25 to 75 eV on 13 surfaces, against cells of about 800 to 1,500 atoms, which for the amorphous ones were wider but no deeper. The projectile's fate was the same in 97%, and the energy that it kept differed by a mean 0.4% of the impact's. Where either cell lost an atom off its top, both lost as many in about 70%. The counts of broken bonds differed by 28% of their mean. In r²SCAN this method passed our check against measured scattering and trapping of noble gases on Pt and W, which doesn't test damage or sputtering. For Xe of 4 to 14 eV on Pt(111), the 89 of 96 trajectories that left at the measured angles lost a mean 47% of their energy, against 53% measured at 800 K (Rettner, Barker and Bethune, Phys. Rev. Lett. 67, 2183 (1991), read off a later replot). Their mean error was 11% of the loss, and 34% of its larger changes, of which 94% had the right sign. That met the mark that we had set beforehand. Of He atoms of 8, 15 and 25 eV on W(100), in a narrower cell of 64 atoms with the c(2×2) reconstruction, 0 of 32, 4 of 32, 9 of 32 weren't reflected, which a thin slab and a short run overstate, against 1%, 6%, 20% measured (van Gorkum and Kornelsen, Radiat. Eff. 52, 25 (1980)). That met the mark that we had set beforehand.", "doubts": ["Some of these results are doubtful; see the notes after them."], "depths": "Depths count down from the host's top, which is the highest atom of its own elements in the slab at rest, outside any loose molecule, and are negative above that. Bonds are judged by distance.", "first_atoms_near_the_line_of_flight_in_r²SCAN": [{"atom": "W", "depth_Å": 0.0, "off_the_line_by_Å": 0.53, "bonded_to": "9 W", "its_shortest_bond_Å": 2.49, "Bader_charge_e": -0.11}, {"atom": "W", "depth_Å": 1.5, "off_the_line_by_Å": 1.73, "bonded_to": "13 W", "its_shortest_bond_Å": 2.49, "Bader_charge_e": 0.07}, {"atom": "W", "depth_Å": 3.1, "off_the_line_by_Å": 0.6, "bonded_to": "14 W", "its_shortest_bond_Å": 2.71, "Bader_charge_e": 0.02}, {"atom": "W", "depth_Å": 4.66, "off_the_line_by_Å": 1.73, "bonded_to": "14 W", "its_shortest_bond_Å": 2.72, "Bader_charge_e": 0.03}], "outcome_in_r²SCAN": "The He is reflected, and keeps 14.22 eV (94.8% of its energy). Nothing else leaves within 96 fs. No bond is left broken or new.", "the_trajectory_in_r²SCAN": {"fs": 96, "steps": 82, "the_projectile's_greatest_depth_Å": -0.94, "its_closest_approaches_Å": {"W": 1.14}, "what_came_clear": [{"what": "He", "through": "the top", "clear_after_fs": 33, "kinetic_energy_far_away_eV": 14.22, "degrees_from_the_normal": 56, "turned_by_degrees": 124, "cost_of_the_rest_of_its_way_when_taken_out_eV": -0.01}], "greatest_kinetic_energy_of_one_of_the_slab's_atoms_eV": {"W": {"in_the_trajectory": 0.78, "from_a_head-on_collision_of_two_free_atoms": 1.25}}, "where_the_energy_is_at_the_end_eV": {"the_motion_of_all_that_left": 14.22, "the_motion_of_all_that_stayed": 0.29, "potential_energy": 0.57, "taken_up_by_friction": 0.01, "lost_by_the_total's_error": -0.1}, "some_steps": {"columns": ["fs", "the projectile's depth, Å", "its kinetic energy, eV", "its nearest atom, Å", "the slab's kinetic energy, eV", "the potential energy, eV"], "rows": [[0.5, -3.47, 14.97, "W 3.51", 0.0, 0.02], [2.9, -2.82, 14.91, "W 2.87", 0.0, 0.09], [5.3, -2.17, 14.76, "W 2.24", 0.0, 0.24], [7.8, -1.52, 13.63, "W 1.61", 0.0, 1.34], [10.5, -0.97, 2.9, "W 1.14", 0.15, 12.1], [11.5, -0.94, 4.24, "W 1.17", 0.4, 10.44], [14.3, -1.18, 12.61, "W 1.75", 0.78, 1.66], [16.9, -1.51, 13.26, "W 2.36", 0.79, 1.01], [22.0, -2.2, 13.92, "W 2.71", 0.76, 0.38], [24.5, -2.56, 14.09, "W 2.76", 0.74, 0.24], [27.0, -2.92, 14.17, "W 2.97", 0.7, 0.19], [32.0, -3.64, 14.22, "W 3.70", 0.62, 0.23], [72.1, null, null, null, 0.28, 0.6]]}}, "the_hardest_collision": {"about": "The step with the greatest force on the projectile, before anything had left. Its potential energy counts from the slab at rest and the projectile far away, and is a single point in each method on r²SCAN's structures. ", "fs": 10.5, "depth_Å": -0.97, "nearest_atom": "W", "distance_Å": 1.14, "r²SCAN_force_eV_per_Å": 55.2, "the_projectile's_kinetic_energy_eV": 2.9, "potential_energy_eV": {"r²SCAN": 12.1, "r²SCAN+rVV10": 12.06, "PBEsol": 11.7, "RPBE": 12.46}, "the_methods'_spread": "0.76 eV, which is 5% of the impact's energy"}, "starting_structure": {"about": "36 atoms at and beneath the first contact, relaxed in r²SCAN. All places are in Cartesian Å, with x and y from the aim, and z from the host's top. The line of flight crosses x = y = 0 at z = 2.00.", "cell": [[0.0, 8.942, 0.0], [-8.942, -4.471, 0.0], [0.0, 0.0, 25.1]], "atoms": ["W -0.53 0.00 0.00", "W 1.68 -1.68 0.00", "W -2.79 -1.67 0.00", "W 1.68 2.79 0.00", "W 3.94 0.00 0.00", "W -2.79 2.80 0.00", "W -0.53 4.47 0.00", "W -5.00 0.00 0.00", "W 1.70 0.32 -1.50", "W -0.54 -1.99 -1.50", "W -0.54 2.48 -1.50", "W -2.78 0.32 -1.50", "W 3.93 -1.99 -1.50", "W 1.69 -4.15 -1.50", "W 3.94 2.48 -1.50", "W -2.78 -4.15 -1.50", "W -0.53 0.27 -3.10", "W 1.70 -1.94 -3.10", "W 1.70 2.53 -3.10", "W -2.77 -1.94 -3.10", "W -2.77 2.53 -3.10", "W 3.94 0.27 -3.10", "W -0.53 -4.20 -3.10", "W -5.00 0.27 -3.10", "W 1.70 0.29 -4.66", "W -0.53 -1.95 -4.66", "W -0.53 2.52 -4.66", "W -2.77 0.29 -4.66", "W 3.94 -1.95 -4.66", "W 1.70 -4.18 -4.66", "W 3.94 2.52 -4.66", "W -2.77 -4.18 -4.66", "W -0.53 0.29 -6.27", "W 1.71 -1.95 -6.27", "W 1.71 2.52 -6.27", "W -2.76 -1.95 -6.27"]}, "notes_on_the_results": {"doubts": ["The total energy's final error, of 0.10 eV (under 1% of the impact's energy), is over a tenth of the little that the projectile lost."]}, "run_times": ["r²SCAN relaxation in VASP, 3 runs (64 atoms): 2,251 to 3,655 s each on 32 vCPUs (AMD EPYC).", "single points of a free atom or molecule in VASP, in several spin states (r²SCAN) (1 atoms): 33 s on 16 vCPUs (AMD EPYC).", "a leg of a r²SCAN trajectory in VASP (65 atoms): 6,081 s on 32 vCPUs (Intel Xeon).", "single points in VASP (r²SCAN, r²SCAN+rVV10, PBEsol, RPBE), 2 runs (64 to 65 atoms): 959 to 1,292 s each on 32 vCPUs (AMD EPYC, Intel Xeon).", "single points of a free atom or molecule in VASP, in several spin states (r²SCAN, r²SCAN+rVV10, PBEsol, RPBE) (1 atoms): 79 s on 16 vCPUs (AMD EPYC).", "r²SCAN single point in VASP, with Bader's charges by critic2 (64 atoms): 726 s on 32 vCPUs (Intel Xeon)."]}